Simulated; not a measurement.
{"material": "amorphous SiO₂/largely crystalline HfO₂ with an oxide layer of 50% La and 50% Y", "family": "dipole layers between amorphous silica and largely crystalline hafnia", "design": {"dopant": "Y", "codopant": "La", "share": 50}, "added_cations_1e14_per_cm2": {"La": 3.63, "Y": 3.63}, "method": "Learned potentials made this structure. NEP89 quenched the two films, and PET-MAD relaxed them, and then, with every mass set to 25 u, melted the middle of the stack at 5000 K, held it at 3200 K for 4.5 ps, cooled it to 1400 K in 9 ps and then to 100 K, and relaxed it. r²SCAN at 500 eV (PAW, Γ point, dipole correction) then relaxed it for up to 12 steps, towards 0.12 eV/Å. Atoms tagged 0 stayed where the potentials put them, and those tagged 2 moved as one body. The undoped stacks' and crystalline oxides' values were calculated beforehand in the DFT code, with the same PAW files. A threshold shift is the vacuum step of a blank, which is the same stack with a layer of HfO₂, less this stack's.", "check_against_measurements": "This method missed its check: for six elements, differences between mean shifts were 0.32 V off, where 0.25 was allowed and predicting no change gives 0.44. That supports a large change's direction, and not its size. The other quantities are unchecked. Measured with Y alone, in other stacks: −0.14 V for 0.1 nm of its oxide, and −0.22 V for 0.7 nm (Zheng et al., IEEE Transactions on Electron Devices, 2022).", "limits": "There is no silicon channel, gate metal or fixed charge, and the layer was put at the interface by hand. The potentials have no explicit long-range electrostatics. PET-MAD's energies favour large dipoles more than r²SCAN's do, so it probably exaggerates differences between layers. The slab's free faces can set its gap. The melt's height is fixed by an assumed volume for each oxide, which the added thickness mostly repeats.", "note": "This is one small glass. Its step scatters from glass to glass by 0.6 to 1.2 V, depending on the layer, so only the mean of many is a prediction. A state's shares are as the DFT code divides it among the atoms, and another division would give other shares.", "zero_of_the_shifts": "The blank only adds HfO₂ to HfO₂, which should shift nothing, yet its vacuum step lies 0.26 ± 0.05 V from that of the stack with no layer, for an unknown cause. So the zero of these shifts is unsure by about that much, and those from the blank were mostly more negative than the measured ones.", "threshold_shift_of_all_cells_V": {"mean": -0.47, "standard_error": 0.073, "cells": 127, "mean_from_the_stack_with_no_layer": -0.209}, "r2SCAN": {"vacuum_step_hafnia_less_silica_eV": -3.47, "slab_gap_eV": 1.001, "highest_filled_state_shares": {"O": 0.93, "Si": 0.07, "Hf": 0.0, "Y": 0.0, "La": 0.0}, "lowest_empty_state_shares": {"O": 0.31, "Si": 0.0, "Hf": 0.22, "Y": 0.0, "La": 0.48}, "threshold_shift_V": 1.645, "largest_force_left_eV_per_angstrom": 0.076, "dopants": {"La": {"effective_coordination_number": 4.42, "oxygen_bond_angstrom": 2.363, "share_of_its_oxygens_on_Si": 0.58, "share_of_its_oxygens_on_Hf": 0.32}, "Y": {"effective_coordination_number": 4.95, "oxygen_bond_angstrom": 2.269, "share_of_its_oxygens_on_Si": 0.44, "share_of_its_oxygens_on_Hf": 0.67}}, "Si_O_Si_bridges": 39, "oxygens_on_one_Si": 17, "O_O_bonds": 0}, "structure_from_the_learned_potentials": {"cell_angstrom": [10.5, 10.5, 29.0], "elements": "O Si O O O O O O Si Si O O O Si O O O Si O O Si O O O Si Si O Si Si Si Si O O O O O O Si Si O Si O Si O O O O O Si Si O O O Si O O O Si O O Si O Si O O Si Si O O O O O Hf O O O Hf O O O O O O O O O Hf O Hf O O O O O O O Hf O O O O O Hf O Hf O O O Hf O Hf Hf Hf O O O Hf O Hf Hf O O O Hf Hf O Hf O Hf O O Hf O O O Hf O Hf Hf Hf O Hf O O Y Y O La O O O O O La O Y O La O O La O Y O", "tags": "11000011000111110101000110110001100010001001010111000100100101010110100021211122221122221212212211122111121222221212111121122122212211111212211111111111111111111111", "positions_angstrom": [[8.435, 5.429, 12.393], [0.877, 0.96, 9.096], [7.84, 9.416, 5.519], [8.157, 5.403, 7.308], [1.144, 0.239, 5.766], [3.814, 4.537, 5.506], [6.02, 1.166, 12.04], [7.937, 1.364, 6.98], [5.002, 1.686, 6.041], [2.759, 5.348, 6.469], [5.724, 2.92, 5.295], [2.401, 3.429, 11.63], [6.42, 9.054, 10.37], [3.219, 9.67, 10.446], [5.14, 7.219, 12.23], [3.278, 8.038, 10.364], [7.448, 3.324, 8.817], [8.868, 4.248, 11.378], [1.737, 1.59, 7.888], [4.313, 10.371, 9.459], [8.158, 5.497, 5.681], [0.932, 2.723, 5.568], [3.029, 6.828, 5.887], [9.163, 4.782, 9.862], [8.673, 0.81, 15.491], [9.995, 9.21, 8.571], [9.901, 8.643, 10.073], [8.69, 6.583, 13.55], [6.322, 9.556, 6.085], [4.019, 7.942, 6.503], [8.679, 4.283, 8.358], [4.906, 5.844, 9.972], [9.044, 0.361, 17.077], [1.177, 5.092, 6.368], [6.14, 9.698, 7.703], [0.122, 8.522, 5.523], [10.288, 6.804, 13.843], [4.744, 5.787, 8.365], [5.435, 4.437, 5.75], [9.903, 0.354, 8.621], [4.129, 6.818, 11.084], [5.652, 0.36, 5.425], [0.051, 3.935, 6.146], [2.935, 5.949, 11.83], [9.838, 3.474, 7.54], [6.824, 1.017, 9.569], [8.956, 8.503, 7.559], [0.548, 2.143, 10.164], [0.942, 2.66, 11.615], [7.001, 1.942, 8.047], [4.578, 7.365, 7.94], [5.369, 8.294, 5.671], [9.338, 4.465, 5.192], [7.362, 1.436, 11.203], [8.583, 6.984, 5.281], [2.973, 9.179, 6.412], [10.254, 3.668, 12.1], [1.333, 9.26, 6.369], [5.412, 1.902, 7.586], [8.274, 8.052, 12.988], [9.041, 8.372, 5.937], [3.544, 10.038, 11.985], [1.845, 1.586, 6.268], [8.765, 2.421, 15.269], [5.596, 4.886, 7.312], [2.864, 4.62, 12.696], [5.898, 10.02, 9.253], [3.397, 1.702, 5.858], [8.499, 0.416, 11.706], [3.217, 5.222, 8.052], [0.969, 8.95, 7.926], [6.674, 5.241, 5.051], [6.449, 7.743, 23.522], [1.982, 2.575, 16.216], [10.405, 6.005, 23.896], [9.177, 5.8, 20.189], [1.041, 6.039, 15.269], [8.806, 2.735, 20.349], [2.347, 9.501, 23.943], [5.152, 9.492, 23.892], [2.665, 4.246, 22.119], [10.446, 4.257, 21.933], [4.272, 0.99, 17.99], [3.739, 6.041, 20.181], [2.348, 5.995, 23.937], [7.921, 0.747, 22.132], [6.447, 0.744, 23.519], [7.593, 9.497, 23.949], [2.788, 6.131, 18.072], [10.452, 0.748, 21.936], [6.203, 2.922, 19.562], [10.397, 2.508, 23.887], [2.671, 0.746, 22.128], [4.243, 9.493, 20.181], [5.202, 7.738, 21.934], [7.924, 7.751, 22.138], [2.432, 1.95, 17.998], [8.453, 3.132, 17.845], [0.874, 5.624, 17.383], [5.195, 4.243, 21.926], [2.341, 2.5, 23.938], [1.756, 4.626, 13.915], [5.293, 0.948, 19.742], [1.657, 10.388, 17.671], [0.362, 9.513, 16.474], [10.454, 7.762, 21.943], [9.652, 8.298, 17.626], [7.918, 4.252, 22.126], [3.786, 5.995, 22.409], [7.588, 2.497, 23.938], [9.036, 6.001, 22.422], [1.198, 4.249, 23.516], [8.14, 4.391, 16.14], [5.201, 0.739, 21.931], [1.274, 8.013, 15.735], [5.15, 5.988, 23.888], [9.277, 1.532, 18.916], [7.063, 8.206, 19.73], [10.1, 6.567, 18.579], [7.862, 4.366, 19.438], [5.146, 2.496, 23.885], [10.113, 0.177, 14.894], [5.036, 8.759, 14.878], [1.203, 7.751, 23.526], [1.198, 0.75, 23.521], [4.43, 7.308, 17.93], [3.787, 9.496, 22.414], [7.593, 5.994, 23.947], [9.031, 2.501, 22.413], [1.434, 7.451, 19.087], [10.403, 9.509, 23.907], [3.782, 2.497, 22.408], [7.078, 0.521, 18.91], [6.094, 4.599, 16.172], [9.526, 10.064, 19.697], [4.69, 4.176, 19.832], [7.836, 2.987, 11.381], [6.443, 4.245, 23.514], [7.926, 9.266, 18.385], [9.04, 9.501, 22.427], [2.672, 7.748, 22.131], [5.227, 7.593, 19.79], [3.76, 2.334, 20.248], [0.746, 1.86, 19.032], [0.407, 2.784, 14.625], [5.418, 10.46, 16.074], [1.766, 10.4, 10.056], [6.18, 9.132, 12.652], [3.401, 4.083, 18.195], [10.045, 4.643, 15.407], [8.452, 5.617, 17.73], [7.305, 0.209, 14.994], [1.135, 1.602, 12.829], [10.055, 9.371, 12.09], [6.657, 8.737, 17.007], [4.143, 3.779, 15.652], [3.115, 5.842, 16.045], [1.272, 9.633, 19.997], [7.79, 6.178, 14.878], [4.178, 4.051, 13.437], [3.95, 1.616, 12.817], [6.198, 5.562, 19.557], [5.712, 7.057, 15.959], [4.492, 1.67, 15.032]]}, "structure_after_r2SCAN": {"cell_angstrom": [10.5, 10.5, 29.0], "elements": "O Si O O O O O O Si Si O O O Si O O O Si O O Si O O O Si Si O Si Si Si Si O O O O O O Si Si O Si O Si O O O O O Si Si O O O Si O O O Si O O Si O Si O O Si Si O O O O O Hf O O O Hf O O O O O O O O O Hf O Hf O O O O O O O Hf O O O O O Hf O Hf O O O Hf O Hf Hf Hf O O O Hf O Hf Hf O O O Hf Hf O Hf O Hf O O Hf O O O Hf O Hf Hf Hf O Hf O O Y Y O La O O O O O La O Y O La O O La O Y O", "tags": "11000011000111110101000110110001100010001001010111000100100101010110100021211122221122221212212211122111121222221212111121122122212211111212211111111111111111111111", "positions_angstrom": [[8.232, 5.469, 12.273], [0.841, 0.994, 9.07], [7.84, 9.416, 5.519], [8.157, 5.403, 7.308], [1.144, 0.239, 5.766], [3.814, 4.537, 5.506], [5.957, 1.225, 11.964], [7.957, 1.392, 6.96], [5.002, 1.686, 6.041], [2.759, 5.348, 6.469], [5.724, 2.92, 5.295], [2.245, 3.594, 11.431], [6.3, 9.085, 10.356], [3.197, 9.744, 10.386], [5.025, 7.243, 12.273], [3.294, 8.126, 10.291], [7.448, 3.324, 8.817], [8.751, 4.289, 11.315], [1.737, 1.59, 7.888], [4.275, 10.469, 9.403], [8.158, 5.497, 5.681], [0.932, 2.723, 5.568], [3.029, 6.828, 5.887], [9.153, 4.82, 9.84], [8.364, 0.929, 15.217], [9.995, 9.21, 8.571], [9.9, 8.62, 10.058], [8.478, 6.676, 13.352], [6.322, 9.556, 6.085], [4.019, 7.942, 6.503], [8.679, 4.283, 8.358], [4.867, 5.87, 9.985], [8.737, 0.496, 16.811], [1.177, 5.092, 6.368], [6.14, 9.698, 7.703], [0.122, 8.522, 5.523], [10.098, 6.874, 13.579], [4.744, 5.787, 8.365], [5.435, 4.437, 5.75], [9.903, 0.354, 8.621], [4.081, 6.888, 11.047], [5.652, 0.36, 5.425], [0.051, 3.935, 6.146], [2.774, 6.115, 11.726], [9.838, 3.474, 7.54], [6.814, 1.024, 9.537], [8.956, 8.503, 7.559], [0.432, 2.204, 10.077], [0.835, 2.757, 11.498], [7.012, 1.955, 8.012], [4.578, 7.365, 7.94], [5.369, 8.294, 5.671], [9.338, 4.465, 5.192], [7.316, 1.471, 11.143], [8.583, 6.984, 5.281], [2.973, 9.179, 6.412], [10.123, 3.703, 12.072], [1.333, 9.26, 6.369], [5.412, 1.902, 7.586], [8.104, 8.155, 12.829], [9.041, 8.372, 5.937], [3.526, 10.116, 11.926], [1.845, 1.586, 6.268], [8.452, 2.535, 14.983], [5.596, 4.886, 7.312], [2.696, 4.753, 12.526], [5.857, 10.071, 9.22], [3.397, 1.702, 5.858], [8.465, 0.495, 11.683], [3.217, 5.222, 8.052], [0.969, 8.95, 7.926], [6.674, 5.241, 5.051], [6.08, 7.941, 23.22], [1.686, 2.719, 16.011], [10.036, 6.203, 23.594], [8.807, 5.986, 19.91], [0.788, 6.124, 15.022], [8.46, 2.919, 20.058], [1.978, 9.699, 23.641], [4.783, 9.69, 23.59], [2.297, 4.444, 21.817], [10.077, 4.454, 21.63], [3.908, 1.165, 17.724], [3.402, 6.223, 19.896], [1.979, 6.193, 23.635], [7.552, 0.944, 21.83], [6.078, 0.942, 23.217], [7.224, 9.695, 23.647], [2.463, 6.31, 17.812], [10.083, 0.946, 21.634], [5.861, 3.082, 19.302], [10.029, 2.706, 23.584], [2.302, 0.944, 21.826], [3.884, 9.687, 19.898], [4.833, 7.936, 21.632], [7.555, 7.949, 21.836], [2.084, 2.133, 17.794], [8.079, 3.247, 17.56], [0.581, 5.761, 17.136], [4.826, 4.44, 21.624], [1.972, 2.698, 23.636], [1.598, 4.705, 13.755], [4.942, 1.129, 19.444], [1.327, 10.521, 17.437], [0.055, 9.649, 16.227], [10.085, 7.96, 21.641], [9.336, 8.456, 17.399], [7.549, 4.45, 21.824], [3.417, 6.193, 22.107], [7.22, 2.695, 23.636], [8.667, 6.199, 22.12], [0.829, 4.447, 23.214], [7.84, 4.513, 15.826], [4.832, 0.937, 21.629], [0.935, 8.126, 15.522], [4.782, 6.186, 23.586], [8.894, 1.685, 18.636], [6.71, 8.392, 19.459], [9.778, 6.708, 18.304], [7.522, 4.538, 19.12], [4.778, 2.694, 23.583], [9.822, 0.309, 14.64], [4.629, 8.942, 14.697], [0.835, 7.949, 23.224], [0.829, 0.948, 23.218], [4.056, 7.547, 17.664], [3.418, 9.694, 22.112], [7.225, 6.192, 23.645], [8.662, 2.699, 22.11], [1.093, 7.595, 18.847], [10.034, 9.707, 23.605], [3.413, 2.694, 22.106], [6.678, 0.663, 18.543], [5.8, 4.722, 15.931], [9.112, 10.224, 19.476], [4.363, 4.36, 19.536], [7.735, 3.03, 11.336], [6.075, 4.443, 23.212], [7.57, 9.401, 18.073], [8.671, 9.699, 22.124], [2.303, 7.946, 21.829], [4.88, 7.793, 19.492], [3.396, 2.526, 19.955], [0.365, 1.982, 18.765], [0.139, 2.855, 14.39], [5.065, 10.601, 15.88], [1.733, 10.472, 10.058], [6.021, 9.254, 12.598], [3.067, 4.258, 17.929], [9.799, 4.734, 15.167], [8.193, 5.714, 17.45], [6.992, 0.283, 14.787], [1.107, 1.715, 12.705], [10.002, 9.391, 12.04], [6.324, 8.794, 16.735], [3.853, 3.879, 15.419], [2.876, 6.028, 15.808], [0.876, 9.781, 19.71], [7.578, 6.296, 14.678], [4.023, 4.191, 13.244], [3.847, 1.78, 12.538], [5.856, 5.739, 19.235], [5.246, 7.176, 15.65], [4.233, 1.812, 14.796]]}, "run_times": ["melt and quench of 2 cells with the learned potential PET-MAD, 64 runs (164 atoms): 2,555 to 6,030 s each on 4 vCPUs (AMD EPYC, Intel Xeon).", "r²SCAN relaxation, 128 runs (164 atoms): 91 to 1,056 s each on 16 vCPUs (AMD EPYC, Intel Xeon).", "HSE06 single point, 4 runs (164 atoms): 394 to 1,043 s each on 16 vCPUs (AMD EPYC, Intel Xeon)."]}